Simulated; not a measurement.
{"material": "P4/mmm FePd(100) on Fm-3m AcH₂(111)", "family": "joints between two conductors", "design": {"substrate": "AcH2", "film": "FePd", "fit": 1}, "method": "One abrupt interface between two stoichiometric slabs in vacuum, at 0 K, with the film strained to the substrate. Indices are on the axes of each space group's standard setting. Each crystal was relaxed beforehand in r²SCAN+rVV10 in VASP. The learned potential PET-MAD ranked its faces and endings, and with D3 chose the arrangement, and but for magnetic metals and some other magnets set the film's thinning and inner displacements and each slab's far face, which DFT holds as they are. r²SCAN+rVV10 in our DFT code (PAW, 480 eV, dipole correction) relaxed up to 6 Å on each side of the interface, and the same atoms of each slab alone, for up to three pairs of endings. The values are those of the pair with the highest work of separation less the cost of its two cuts, which is the potential's less what the bare slabs gain in DFT.", "check_against_measurements": {"summary": "The works were compared with published values for 30 pairs. The 6 pairs of solid elements, whose values rest on estimated surface energies, were 0.27 J/m² off (root mean square), but the 24 of a metal on a carbide, nitride or boride, mostly measured as liquid drops and then raised by 28% (the median by which the solid metals' calculated surface energies exceed their liquids' measured surface tensions), were 1.3 J/m² too high on average, and their differences hardly beat predicting none (1.15 against 1.26 J/m²). The work functions of 41 faces, nearly all of elements, were 0.31 eV off, and 0.11 eV too low on average. Works between other compounds, and the distance, are unchecked. About a fifth of the library was added after this comparison: most of its magnets, ordered alloys and semimetals, every crystal of over 24 atoms, and those with Pr, Nd or a noble gas.", "properties": {"work of separation": {"bar": "missed, with an error in a change of 1.18 J/m², against a bar of 0.45 and 1.44 for predicting no change", "least_change_taken_as_resolved": "1.45 J/m²"}, "contact potential": {"bar": "missed, with an error in a change of 0.41 eV, against a bar of 0.30 and 0.82 for predicting no change", "least_change_taken_as_resolved": "0.45 eV"}}}, "warnings": ["r²SCAN often makes a magnetic metal's moments too large, as it may FePd's.", "Nothing tests how far the two crystals would react in time, or whether this interface could be grown. Other faces, endings or oxygen contents can give very different values."], "substrate": {"formula": "AcH2", "space_group": "Fm-3m", "lattice_lengths_A": [5.901, 5.901, 5.901], "face": "(111)", "cells_in_the_ending": 1, "outer_planes_before_relaxing": "H, Ac at 0.9 Å, H at 1.7 Å", "on_the_relaxed_bare_face": "each element's outermost atom lies at a depth of 0.0 Å for H and 0.9 Å for Ac", "bare_work_function_eV": 2.3}, "film": {"formula": "FePd", "space_group": "P4/mmm", "lattice_lengths_A": [2.7, 2.7, 3.721], "face": "(100)", "cells_in_the_ending": 1, "outer_planes_before_relaxing": "Pd, Fe at 1.3 Å, Pd at 2.7 Å", "on_the_relaxed_bare_face": "each element's outermost atom lies at a depth of 0.0 Å for Pd and 1.3 Å for Fe", "note": "The lattice lengths are the unstrained crystal's, and the bare levels the strained film's.", "bare_work_function_eV": 4.17}, "fit": "6 cells of FePd(100) on 4 of AcH₂(111), with [001] along [1-21], in 60.3 Å² and 108 atoms; the film is strained by +3.0% and −2.9% in the plane and −0.1% along its normal", "values": {"work_of_separation_J_per_m2": 2.71, "shortest_distance_across_A": 1.75, "contact_potential_eV": 1.87}, "standard_errors": {}, "definitions": {"work_of_separation_J_per_m2": "The energy to part the interface into two relaxed slabs, with the film still strained.", "shortest_distance_across_A": "The shortest distance between an atom of the substrate and one of the film.", "contact_potential_eV": "The film's work function less the substrate's, on the bare faces that join."}, "search": ["the learned potential PET-MAD, with D3's dispersion, relaxed 32 placings of 2 pairs of endings, and has a work of separation of 2.80 J/m² for this one", "AcH₂ ends, before relaxing and in one cell of its face, in H, Ac at 0.9 Å, H at 1.7 Å", "FePd ends, before relaxing and in one cell of its face, in Pd, Fe at 1.3 Å, Pd at 2.7 Å", "FePd's (100) is (110) on the fcc-like axes that are often used for it", "the potential has no spin, and was given Cr in place of Fe", "in the search, magnetic FePd kept its bulk's structure throughout"], "other_endings": ["in the same DFT with FePd ending in Fe, Pd at 1.3 Å, Fe at 2.7 Å, which ranks 0.52 J/m² behind: contact potential +1.58 eV and work of separation 1.97 J/m², with a bare work function of 3.88 eV for FePd and Fe–H nearest across (its joined cell's furthest atom, of H, moved 0.44 Å)"], "bonding": "shortest distance across 1.75 Å (Pd–H, the film's atom first); contacts within 1.17 times their covalent radii and 0.7 Å of both atoms' shortest: Pd–H 6.6 per nm² at 1.75–1.78 Å, Pd–Ac 1.7 per nm² at 2.96 Å, Fe–Ac 3.3 per nm² at 3.59–3.66 Å", "magnetism": ["bulk FePd is ferromagnetic, with 3.2 µB on Fe and 3.5 µB for each formula unit, which came lowest from 6 collinear starts in VASP's r²SCAN before it was relaxed, by 87 meV for each magnetic atom; longer and non-collinear orders weren't tried, and the real crystal's may differ", "in our DFT code's spheres, which differ from VASP's, its magnetic atoms nearest the interface have 3.2 to 3.4 µB on Fe, against 3.4 µB on Fe at the bare face; inside the slab they have 3.2 to 3.3 µB on Fe", "with spins started as in the bulk, the joined cell has 106.0 µB, and its parts 108.2"], "moments_of_the_structures_atoms_bohr_magnetons": [0.0, -0.0, 0.0, 0.0, 0.0, -0.0, 0.0, -0.0, 0.0, -0.0, -0.01, 0.01, -0.0, -0.0, -0.0, -0.0, -0.01, -0.0, -0.01, -0.0, -0.01, -0.0, -0.01, 0.01, 0.0, -0.0, 0.0, 0.0, 0.0, -0.0, 0.0, -0.0, 0.0, -0.0, -0.01, 0.01, -0.0, -0.0, -0.0, -0.0, -0.01, 0.0, -0.01, -0.0, -0.01, -0.01, -0.01, 0.01, 3.37, 0.36, 3.28, 0.38, 3.28, 0.37, 3.24, 0.35, 3.27, 0.23, 3.37, 0.36, 3.29, 0.38, 3.25, 0.37, 3.27, 0.39, 3.32, 0.21, 3.37, 0.36, 3.28, 0.38, 3.29, 0.38, 3.25, 0.38, 3.26, 0.21, 3.37, 0.36, 3.29, 0.38, 3.25, 0.38, 3.28, 0.36, 3.37, 0.19, 3.37, 0.36, 3.28, 0.38, 3.29, 0.38, 3.23, 0.38, 3.35, 0.22, 3.37, 0.36, 3.28, 0.38, 3.26, 0.38, 3.26, 0.35, 3.25, 0.23], "structure": {"cell_A": [[0.0, 7.228, 0.0], [-8.346, 0.0, 0.0], [0.0, 0.0, 38.4]], "symbols": "H Ac H H Ac H H Ac H H Ac H H Ac H H Ac H H Ac H H Ac H H Ac H H Ac H H Ac H H Ac H H Ac H H Ac H H Ac H H Ac H Fe Pd Fe Pd Fe Pd Fe Pd Fe Pd Fe Pd Fe Pd Fe Pd Fe Pd Fe Pd Fe Pd Fe Pd Fe Pd Fe Pd Fe Pd Fe Pd Fe Pd Fe Pd Fe Pd Fe Pd Fe Pd Fe Pd Fe Pd Fe Pd Fe Pd Fe Pd Fe Pd Fe Pd Fe Pd Fe Pd", "substrate_atoms": 48, "positions_from_the_learned_potential_A": [[-4.18, 2.42, 6.52], [-4.18, 0.0, 7.27], [-2.1, 1.21, 8.08], [-4.17, 0.01, 9.76], [-2.08, 1.21, 10.64], [-4.17, 2.41, 11.44], [-2.09, 1.2, 13.14], [-4.17, 2.41, 13.95], [-4.17, 7.22, 14.81], [-4.16, 2.42, 16.45], [-4.12, 7.2, 17.41], [-2.1, 1.22, 17.98], [-6.27, 6.03, 6.52], [-6.27, 3.62, 7.27], [-4.19, 4.82, 8.08], [-6.25, 3.62, 9.76], [-4.17, 4.82, 10.64], [-6.26, 6.02, 11.44], [-4.17, 4.82, 13.14], [-6.26, 6.03, 13.94], [-6.26, 3.62, 14.81], [-6.26, 6.07, 16.46], [-6.27, 3.61, 17.4], [-4.21, 4.82, 17.98], [-0.01, 2.42, 6.52], [-0.01, 0.0, 7.27], [-6.27, 1.21, 8.08], [-8.34, 0.01, 9.76], [-6.26, 1.21, 10.64], [0.0, 2.41, 11.44], [-6.26, 1.2, 13.14], [-8.34, 2.4, 13.95], [-0.0, 7.23, 14.82], [-0.0, 2.42, 16.46], [-0.01, 0.01, 17.44], [-6.17, 1.24, 18.23], [-2.09, 6.03, 6.52], [-2.09, 3.62, 7.27], [-0.02, 4.82, 8.08], [-2.08, 3.62, 9.76], [-8.34, 4.82, 10.64], [-2.09, 6.02, 11.44], [0.0, 4.82, 13.14], [-2.08, 6.02, 13.94], [-2.1, 3.61, 14.82], [-2.05, 6.04, 16.45], [-2.07, 3.63, 17.44], [-8.31, 4.83, 17.99], [-0.97, 3.55, 31.88], [-2.36, 5.36, 30.54], [-0.97, 3.55, 29.19], [-2.36, 5.36, 27.84], [-0.97, 3.55, 26.49], [-2.36, 5.36, 25.14], [-0.97, 3.55, 23.79], [-2.36, 5.36, 22.44], [-0.97, 3.55, 21.09], [-2.36, 5.36, 19.74], [-0.97, 7.17, 31.88], [-2.36, 1.74, 30.54], [-0.97, 7.17, 29.19], [-2.36, 1.74, 27.84], [-0.97, 7.17, 26.49], [-2.36, 1.74, 25.14], [-0.97, 7.17, 23.79], [-2.36, 1.74, 22.44], [-0.97, 7.17, 21.09], [-2.36, 1.74, 19.74], [-3.75, 3.55, 31.88], [-5.14, 5.36, 30.54], [-3.75, 3.55, 29.19], [-5.14, 5.36, 27.84], [-3.75, 3.55, 26.49], [-5.14, 5.36, 25.14], [-3.75, 3.55, 23.79], [-5.14, 5.36, 22.44], [-3.75, 3.55, 21.09], [-5.14, 5.36, 19.74], [-3.75, 7.17, 31.88], [-5.14, 1.74, 30.54], [-3.75, 7.17, 29.19], [-5.14, 1.74, 27.84], [-3.75, 7.17, 26.49], [-5.14, 1.74, 25.14], [-3.75, 7.17, 23.79], [-5.14, 1.74, 22.44], [-3.75, 7.17, 21.09], [-5.14, 1.74, 19.74], [-6.54, 3.55, 31.88], [-7.93, 5.36, 30.54], [-6.54, 3.55, 29.19], [-7.93, 5.36, 27.84], [-6.54, 3.55, 26.49], [-7.93, 5.36, 25.14], [-6.54, 3.55, 23.79], [-7.93, 5.36, 22.44], [-6.54, 3.55, 21.09], [-7.93, 5.36, 19.74], [-6.54, 7.17, 31.88], [-7.93, 1.74, 30.54], [-6.54, 7.17, 29.19], [-7.93, 1.74, 27.84], [-6.54, 7.17, 26.49], [-7.93, 1.74, 25.14], [-6.54, 7.17, 23.79], [-7.93, 1.74, 22.44], [-6.54, 7.17, 21.09], [-7.93, 1.74, 19.74]], "relaxed_positions_A": [[-4.18, 2.42, 6.52], [-4.18, 0.0, 7.27], [-2.1, 1.21, 8.08], [-4.17, 0.01, 9.76], [-2.08, 1.21, 10.64], [-4.17, 2.41, 11.44], [-2.09, 1.2, 13.14], [-4.17, 2.42, 14.02], [-4.16, 7.24, 14.87], [-4.14, 2.41, 16.52], [-4.17, 7.18, 17.48], [-2.14, 1.22, 18.01], [-6.27, 6.03, 6.52], [-6.27, 3.62, 7.27], [-4.19, 4.82, 8.08], [-6.25, 3.62, 9.76], [-4.17, 4.82, 10.64], [-6.26, 6.02, 11.44], [-4.17, 4.82, 13.14], [-6.27, 6.05, 14.02], [-6.27, 3.63, 14.82], [-6.29, 6.02, 16.52], [-6.28, 3.55, 17.38], [-4.3, 4.82, 18.19], [-0.01, 2.42, 6.52], [-0.01, 0.0, 7.27], [-6.27, 1.21, 8.08], [-8.34, 0.01, 9.76], [-6.26, 1.21, 10.64], [0.0, 2.41, 11.44], [-6.26, 1.2, 13.14], [-8.36, 2.41, 14.01], [-0.02, 7.24, 14.91], [-0.06, 2.42, 16.51], [-0.02, -0.01, 17.56], [-6.22, 1.28, 18.45], [-2.09, 6.03, 6.52], [-2.09, 3.62, 7.27], [-0.02, 4.82, 8.08], [-2.08, 3.62, 9.76], [-8.34, 4.82, 10.64], [-2.09, 6.02, 11.44], [0.0, 4.82, 13.14], [-2.08, 6.02, 14.02], [-2.09, 3.63, 14.93], [-2.08, 6.06, 16.52], [-2.09, 3.63, 17.61], [-8.28, 4.82, 18.04], [-0.92, 3.46, 31.95], [-2.32, 5.26, 30.6], [-0.92, 3.46, 29.25], [-2.32, 5.26, 27.9], [-0.92, 3.46, 26.56], [-2.32, 5.26, 25.21], [-0.98, 3.45, 23.84], [-2.32, 5.41, 22.5], [-1.11, 3.45, 21.18], [-2.29, 5.58, 19.83], [-0.92, 7.07, 31.95], [-2.32, 1.65, 30.6], [-0.92, 7.07, 29.25], [-2.32, 1.65, 27.9], [-0.92, 7.07, 26.56], [-2.32, 1.65, 25.21], [-0.86, 7.07, 23.93], [-2.31, 1.48, 22.46], [-0.68, 7.09, 21.09], [-2.31, 1.39, 19.75], [-3.71, 3.46, 31.95], [-5.1, 5.26, 30.6], [-3.71, 3.46, 29.25], [-5.1, 5.26, 27.9], [-3.71, 3.46, 26.56], [-5.1, 5.26, 25.21], [-3.66, 3.45, 23.82], [-5.09, 5.28, 22.49], [-3.57, 3.43, 21.16], [-5.02, 5.11, 19.77], [-3.71, 7.07, 31.95], [-5.1, 1.65, 30.6], [-3.71, 7.07, 29.25], [-5.1, 1.65, 27.9], [-3.71, 7.07, 26.56], [-5.1, 1.65, 25.21], [-3.75, 7.07, 23.95], [-5.09, 1.65, 22.5], [-3.89, 7.09, 21.13], [-5.14, 1.77, 19.78], [-6.49, 3.46, 31.95], [-7.88, 5.26, 30.6], [-6.49, 3.46, 29.25], [-7.88, 5.26, 27.9], [-6.49, 3.46, 26.56], [-7.88, 5.26, 25.21], [-6.48, 3.46, 23.9], [-7.89, 5.23, 22.47], [-6.44, 3.49, 21.28], [-7.9, 5.01, 19.75], [-6.49, 7.07, 31.95], [-7.88, 1.65, 30.6], [-6.49, 7.07, 29.25], [-7.88, 1.65, 27.9], [-6.49, 7.07, 26.56], [-7.88, 1.65, 25.21], [-6.51, 7.07, 23.85], [-7.87, 1.68, 22.5], [-6.52, 7.04, 21.04], [-7.89, 1.94, 19.79]], "largest_force_eV_per_A": 0.045}, "run_times": ["structure search with the learned potential PET-MAD and D3 (108 atoms): 184 s on 16 vCPUs (AMD EPYC).", "r²SCAN+rVV10 relaxation of a slab in our DFT code, 6 runs (48 to 108 atoms): 99 to 5,190 s each on 16 vCPUs (Intel Xeon).", "r²SCAN+rVV10 single point of a slab in our DFT code, 2 runs (108 atoms): 2,494 to 6,152 s each on 60 vCPUs (AMD EPYC, Intel Xeon).", "r²SCAN+rVV10 single point of a slab in our DFT code (48 atoms): 92 s on 16 vCPUs (Intel Xeon).", "r²SCAN+rVV10 relaxation of a slab in our DFT code, 2 runs (60 atoms): 58 to 187 s each on 16 vCPUs (Intel Xeon).", "r²SCAN+rVV10 single point of a slab in our DFT code, 2 runs (60 atoms): 111 to 533 s each on 16 vCPUs (Intel Xeon)."]}